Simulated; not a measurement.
{"material": "amorphous SiO₂/largely crystalline HfO₂ with an oxide layer of 50% Na and 50% Tc, at 10.9×10¹⁴ cations/cm²", "family": "thinner and thicker dipole layers between amorphous silica and largely crystalline hafnia", "design": {"dopant": "Na", "codopant": "Tc", "share": 50, "cations": 12}, "added_cations_1e14_per_cm2": {"Na": 5.44, "Tc": 5.44}, "method": "Learned potentials made this structure. NEP89 quenched the two films, and PET-MAD relaxed them, and then, with every mass set to 25 u, melted the middle of the stack at 5000 K, held it at 3200 K for 4.5 ps, cooled it to 1400 K in 9 ps and then to 100 K, and relaxed it. r²SCAN at 500 eV (PAW, Γ point, dipole correction) then relaxed it for up to 12 steps, towards 0.12 eV/Å. Atoms tagged 0 stayed where the potentials put them, and those tagged 2 moved as one body. The undoped stacks' and crystalline oxides' values were calculated beforehand in the DFT code, with the same PAW files. A threshold shift is the vacuum step of a blank, which is the same stack with a layer of HfO₂, less this stack's. In trials with Tc alone, at eight cations a cell, no chain of bonds joined the silica to the hafnia in 8 of 11 cells. The shift of such a cell is that of two separate faces with the oxide between them, and not of a bonded gate stack. The blank's layer has as many cations as this one. What HSE06 adds to the blank is taken from a blank with eight. No cell was tested for whether bonds still join the silica to the hafnia.", "check_against_measurements": "At this dose the method failed its check. With La, Al and Y, mean shifts from the blank were 0.37 V off, where predicting no shift gives 0.29, though the three came out in the measured order. From the stack with no layer, which wasn't the check's zero, they were 0.20 V off. The measured values were interpolated or scaled from other doses, and the other elements and quantities are unchecked at this one. No measured shift was compared for Na. No measured shift was compared for Tc.", "limits": "There is no silicon channel, gate metal or fixed charge, and the layer was put at the interface by hand. The potentials have no explicit long-range electrostatics. PET-MAD's energies favour large dipoles more than r²SCAN's do, so it probably exaggerates differences between layers. The slab's free faces can set its gap. The melt's height is fixed by an assumed volume for each oxide, which the added thickness mostly repeats.", "note": "This is one small glass. Its step scatters from glass to glass by 0.6 to 1.2 V, depending on the layer, so only the mean of many is a prediction. A state's shares are as the DFT code divides it among the atoms, and another division would give other shares.", "zero_of_the_shifts": "The blank only adds HfO₂ to HfO₂, which should shift nothing, yet its vacuum step lies 0.41 ± 0.05 V from that of the stack with no layer, for an unknown cause. So the zero of these shifts is unsure by about that much, and those from the blank were mostly more negative than the measured ones.", "r2SCAN": {"vacuum_step_hafnia_less_silica_eV": 2.416, "slab_gap_eV": 1.098, "highest_filled_state_shares": {"O": 0.95, "Si": 0.0, "Hf": 0.05, "Tc": 0.0, "Na": 0.0}, "lowest_empty_state_shares": {"O": 0.46, "Si": 0.0, "Hf": 0.02, "Tc": 0.51, "Na": 0.01}, "threshold_shift_V": -3.667, "largest_force_left_eV_per_angstrom": 0.364, "dopants": {"Na": {"effective_coordination_number": 4.03, "oxygen_bond_angstrom": 2.349, "share_of_its_oxygens_on_Si": 0.22, "share_of_its_oxygens_on_Hf": 0.52}, "Tc": {"effective_coordination_number": 4.05, "oxygen_bond_angstrom": 1.73, "share_of_its_oxygens_on_Si": 0.0, "share_of_its_oxygens_on_Hf": 0.42}}, "Si_O_Si_bridges": 48, "oxygens_on_one_Si": 0, "O_O_bonds": 0}, "structure_from_the_learned_potentials": {"cell_angstrom": [10.5, 10.5, 32.0], "elements": "O O O O Si O O Si Si Si O O Si O O O O Si Si O O O O O Si Si O Si O O O O O Si Si Si O Si Si Si Si O O O O O O Si O O O O O O O O O O Si Si Si O O Si O O Si O O O Si O O O Hf O O Hf O O O Hf O O Hf O Hf Hf O O O O Hf Hf Hf O O O Hf Hf O O O O O O O Hf Hf Hf Hf O O Hf Hf O O O O Hf O O Hf Hf O Hf O Hf O O O Hf O O O O O O Hf O O O O O O Tc O O O O Tc Tc O O Na O O O O Na O O Na O O O O Tc O Na Na O O O Na O Tc Tc O O", "tags": "010010111110011101101110100110101000000001110010011010100001000001101110212112121222212221121112211222222211111112221111121121121212121222221211111111111111111111111111111111111111", "positions_angstrom": [[6.782, 2.084, 7.382], [9.454, 8.411, 10.441], [2.41, 1.189, 8.179], [6.141, 0.869, 5.142], [1.167, 6.414, 11.946], [6.708, 7.78, 6.411], [5.377, 7.337, 12.167], [10.479, 0.877, 11.4], [10.308, 5.278, 9.662], [6.554, 8.401, 11.764], [2.441, 3.197, 11.799], [4.824, 8.987, 5.263], [7.979, 6.825, 6.829], [4.851, 2.011, 11.834], [4.498, 6.16, 9.937], [0.123, 7.498, 12.62], [10.348, 5.186, 8.064], [2.489, 0.328, 9.575], [8.407, 7.4, 9.73], [9.706, 1.882, 7.785], [1.425, 0.8, 10.659], [5.947, 4.861, 17.621], [8.821, 5.861, 10.111], [5.014, 4.557, 7.579], [5.262, 0.695, 10.98], [10.426, 5.354, 6.449], [1.465, 5.712, 5.997], [0.862, 3.548, 11.794], [2.224, 9.272, 9.152], [2.702, 5.34, 8.274], [0.204, 3.85, 10.318], [10.083, 3.88, 5.892], [0.032, 2.239, 12.285], [9.359, 0.531, 8.619], [7.016, 2.098, 5.769], [4.957, 0.007, 5.87], [5.346, 5.989, 5.321], [6.513, 0.741, 8.239], [1.21, 9.049, 7.902], [5.143, 7.518, 5.93], [9.977, 2.309, 6.238], [6.924, 7.897, 10.225], [10.102, 10.104, 12.339], [0.869, 6.322, 10.346], [9.336, 6.486, 5.953], [7.905, 10.429, 8.258], [3.96, 0.159, 10.186], [2.366, 6.455, 7.148], [0.948, 1.643, 5.903], [5.954, 9.92, 11.728], [6.216, 1.153, 9.76], [7.331, 5.355, 7.018], [2.867, 9.543, 12.61], [8.602, 1.874, 5.429], [4.083, 3.571, 9.816], [1.222, 7.476, 7.693], [6.362, 3.542, 5.369], [3.753, 7.246, 6.794], [2.174, 0.802, 6.583], [4.31, 6.237, 11.611], [5.979, 4.816, 6.299], [10.334, 9.829, 8.178], [5.356, 10.391, 7.468], [4.13, 4.898, 8.896], [1.809, 9.721, 6.555], [0.719, 4.968, 12.62], [4.004, 3.35, 11.443], [3.577, 0.885, 5.763], [9.4, 0.905, 10.188], [4.598, 4.715, 12.108], [9.556, 8.61, 12.052], [8.545, 7.534, 8.148], [7.689, 5.551, 25.031], [5.824, 6.574, 23.233], [2.437, 6.67, 25.328], [8.818, 4.204, 22.448], [5.108, 0.162, 17.982], [9.439, 1.419, 25.329], [9.493, 1.824, 23.21], [7.686, 8.077, 24.839], [7.468, 6.818, 20.788], [4.187, 4.087, 26.428], [4.179, 2.83, 24.845], [5.937, 8.043, 26.791], [2.436, 1.422, 25.329], [5.927, 3.52, 21.664], [5.939, 6.669, 25.323], [4.186, 9.336, 26.426], [2.44, 5.236, 26.858], [2.646, 1.913, 17.362], [1.614, 9.23, 21.604], [0.684, 8.077, 24.842], [3.895, 1.658, 18.996], [1.771, 0.76, 21.254], [4.205, 2.634, 22.644], [5.94, 5.235, 26.851], [0.685, 2.828, 24.847], [10.483, 2.667, 17.642], [9.349, 2.488, 19.521], [5.938, 1.419, 25.328], [9.438, 2.792, 26.799], [2.435, 8.044, 26.797], [5.937, 10.483, 26.854], [2.438, 10.485, 26.855], [4.187, 0.304, 25.036], [7.687, 2.827, 24.844], [4.622, 9.058, 14.736], [9.199, 5.603, 20.957], [7.582, 2.533, 22.585], [0.166, 3.491, 22.974], [3.017, 8.474, 20.001], [10.431, 4.249, 19.875], [1.325, 2.826, 21.53], [0.687, 9.332, 26.426], [7.688, 9.332, 26.424], [9.438, 10.482, 26.856], [4.413, 8.291, 21.394], [2.534, 6.863, 23.242], [0.665, 5.278, 22.047], [5.968, 4.134, 19.732], [9.495, 6.902, 23.112], [7.688, 0.302, 25.037], [1.97, 4.596, 20.427], [4.238, 6.367, 22.193], [9.436, 8.04, 26.794], [0.767, 7.38, 22.37], [3.504, 3.59, 19.499], [7.689, 4.085, 26.424], [5.209, 5.979, 20.266], [9.436, 5.234, 26.853], [5.881, 1.525, 23.228], [0.688, 4.084, 26.431], [2.592, 1.332, 23.201], [5.936, 2.795, 26.796], [7.94, 4.321, 19.716], [0.688, 0.301, 25.036], [0.689, 5.549, 25.038], [2.436, 2.794, 26.801], [9.439, 6.668, 25.324], [4.179, 8.079, 24.842], [0.15, 1.04, 20.061], [4.186, 5.553, 25.036], [3.413, 4.435, 22.106], [10.216, 7.285, 20.569], [0.924, 2.601, 15.111], [6.279, 7.646, 19.667], [5.773, 2.347, 18.804], [5.569, 4.193, 14.899], [0.489, 6.396, 16.195], [2.784, 6.645, 12.044], [1.049, 1.795, 16.587], [6.669, 0.8, 17.382], [1.828, 5.292, 18.297], [1.837, 8.038, 18.159], [5.527, 8.107, 16.541], [6.965, 6.481, 15.485], [7.992, 8.359, 12.577], [0.414, 0.231, 16.542], [1.914, 8.382, 14.984], [4.491, 8.462, 9.143], [2.662, 0.565, 14.95], [7.259, 9.844, 16.734], [7.518, 8.031, 22.696], [2.42, 6.61, 20.618], [4.658, 7.99, 18.808], [3.329, 6.429, 16.316], [6.693, 9.224, 20.147], [6.638, 4.869, 16.009], [7.141, 7.373, 18.234], [9.355, 5.91, 14.798], [4.03, 9.628, 23.139], [2.688, 10.454, 19.531], [3.789, 1.476, 21.038], [8.105, 1.807, 20.88], [10.096, 9.317, 19.399], [6.347, 1.787, 16.067], [1.875, 6.586, 17.17], [3.013, 9.514, 14.318], [8.143, 1.398, 18.181], [8.16, 4.093, 15.931]]}, "structure_after_r2SCAN": {"cell_angstrom": [10.5, 10.5, 32.0], "elements": "O O O O Si O O Si Si Si O O Si O O O O Si Si O O O O O Si Si O Si O O O O O Si Si Si O Si Si Si Si O O O O O O Si O O O O O O O O O O Si Si Si O O Si O O Si O O O Si O O O Hf O O Hf O O O Hf O O Hf O Hf Hf O O O O Hf Hf Hf O O O Hf Hf O O O O O O O Hf Hf Hf Hf O O Hf Hf O O O O Hf O O Hf Hf O Hf O Hf O O O Hf O O O O O O Hf O O O O O O Tc O O O O Tc Tc O O Na O O O O Na O O Na O O O O Tc O Na Na O O O Na O Tc Tc O O", "tags": "010010111110011101101110100110101000000001110010011010100001000001101110212112121222212221121112211222222211111112221111121121121212121222221211111111111111111111111111111111111111", "positions_angstrom": [[6.782, 2.084, 7.382], [9.482, 8.405, 10.434], [2.41, 1.189, 8.179], [6.141, 0.869, 5.142], [1.2, 6.399, 11.937], [6.708, 7.78, 6.411], [5.411, 7.29, 12.129], [10.478, 0.88, 11.408], [10.33, 5.264, 9.673], [6.589, 8.378, 11.794], [2.454, 3.153, 11.722], [4.824, 8.987, 5.263], [7.979, 6.825, 6.829], [4.889, 2.001, 11.821], [4.503, 6.133, 9.942], [0.211, 7.537, 12.58], [10.348, 5.186, 8.064], [2.491, 0.341, 9.579], [8.43, 7.389, 9.74], [9.706, 1.882, 7.785], [1.422, 0.775, 10.662], [6.418, 4.483, 17.177], [8.847, 5.85, 10.098], [5.014, 4.557, 7.579], [5.294, 0.711, 10.946], [10.426, 5.354, 6.449], [1.465, 5.712, 5.997], [0.886, 3.54, 11.799], [2.226, 9.285, 9.145], [2.702, 5.34, 8.274], [0.223, 3.832, 10.308], [10.083, 3.88, 5.892], [0.045, 2.237, 12.284], [9.359, 0.531, 8.619], [7.016, 2.098, 5.769], [4.957, 0.007, 5.87], [5.346, 5.989, 5.321], [6.513, 0.741, 8.239], [1.21, 9.049, 7.902], [5.143, 7.518, 5.93], [9.977, 2.309, 6.238], [6.958, 7.853, 10.252], [10.111, 10.106, 12.331], [0.898, 6.313, 10.327], [9.336, 6.486, 5.953], [7.905, 10.429, 8.258], [3.984, 0.244, 10.117], [2.366, 6.455, 7.148], [0.948, 1.643, 5.903], [5.989, 9.892, 11.59], [6.243, 1.206, 9.739], [7.331, 5.355, 7.018], [3.201, 9.338, 12.253], [8.602, 1.874, 5.429], [4.105, 3.561, 9.799], [1.222, 7.476, 7.693], [6.362, 3.542, 5.369], [3.753, 7.246, 6.794], [2.174, 0.802, 6.583], [4.34, 6.182, 11.63], [5.979, 4.816, 6.299], [10.334, 9.829, 8.178], [5.356, 10.391, 7.468], [4.13, 4.898, 8.896], [1.809, 9.721, 6.555], [0.77, 4.961, 12.582], [4.021, 3.322, 11.434], [3.577, 0.885, 5.763], [9.407, 0.914, 10.182], [4.619, 4.67, 12.108], [9.594, 8.603, 12.05], [8.545, 7.534, 8.148], [8.542, 5.179, 24.552], [6.715, 6.195, 22.742], [3.29, 6.298, 24.849], [9.659, 3.862, 21.992], [5.743, 0.067, 17.149], [10.292, 1.047, 24.85], [10.353, 1.479, 22.721], [8.54, 7.705, 24.36], [8.346, 6.69, 20.272], [5.04, 3.715, 25.949], [5.032, 2.458, 24.366], [6.79, 7.671, 26.312], [3.29, 1.05, 24.85], [6.767, 3.176, 21.2], [6.792, 6.297, 24.844], [5.04, 8.964, 25.947], [3.293, 4.864, 26.379], [3.248, 1.701, 16.912], [2.448, 8.917, 21.114], [1.537, 7.705, 24.363], [4.657, 1.335, 18.444], [2.636, 0.465, 20.766], [5.06, 2.271, 22.172], [6.794, 4.863, 26.373], [1.538, 2.456, 24.368], [11.163, 2.719, 17.116], [10.165, 2.243, 19.079], [6.791, 1.047, 24.849], [10.291, 2.42, 26.321], [3.288, 7.672, 26.318], [6.79, 10.111, 26.376], [3.292, 10.113, 26.377], [5.04, -0.068, 24.557], [8.54, 2.455, 24.365], [5.231, 9.093, 14.178], [10.012, 5.334, 20.566], [8.441, 2.188, 22.127], [1.009, 3.17, 22.527], [3.872, 8.141, 19.578], [11.25, 3.969, 19.484], [2.195, 2.513, 21.104], [1.54, 8.96, 25.948], [8.541, 8.96, 25.946], [10.291, 10.11, 26.377], [5.284, 7.967, 20.933], [3.4, 6.551, 22.757], [1.535, 4.962, 21.615], [6.736, 3.805, 19.302], [10.307, 6.531, 22.595], [8.541, -0.07, 24.559], [2.821, 4.274, 19.991], [5.114, 6.035, 21.742], [10.29, 7.668, 26.315], [1.612, 7.056, 21.941], [4.368, 3.29, 18.975], [8.542, 3.713, 25.945], [6.13, 5.678, 19.814], [10.29, 4.862, 26.375], [6.733, 1.18, 22.736], [1.541, 3.712, 25.952], [3.46, 0.941, 22.698], [6.79, 2.423, 26.317], [8.7, 4.082, 19.278], [1.541, -0.071, 24.558], [1.543, 5.177, 24.559], [3.289, 2.422, 26.322], [10.293, 6.296, 24.846], [5.032, 7.707, 24.363], [1.03, 0.818, 19.514], [5.04, 5.181, 24.558], [4.295, 4.098, 21.599], [11.076, 6.967, 20.127], [1.882, 2.964, 14.684], [7.115, 7.348, 19.123], [6.624, 1.937, 18.349], [5.982, 3.876, 14.45], [1.056, 6.305, 15.866], [2.818, 6.608, 12.018], [1.742, 1.943, 16.019], [7.46, 0.705, 16.887], [2.59, 4.982, 17.788], [2.559, 7.741, 17.8], [5.989, 8.328, 16.201], [6.878, 6.437, 15.145], [8.033, 8.366, 12.578], [0.999, 0.489, 15.608], [2.547, 8.662, 14.9], [4.303, 8.447, 9.72], [3.431, 0.727, 14.276], [8.053, 9.657, 16.463], [8.32, 7.765, 22.25], [3.301, 6.264, 20.127], [5.442, 7.64, 18.316], [3.877, 6.3, 15.732], [7.433, 8.982, 19.441], [6.929, 4.751, 15.54], [7.959, 6.969, 17.686], [9.344, 6.563, 15.861], [4.707, 9.224, 22.703], [3.554, 10.122, 19.035], [4.608, 1.207, 20.501], [8.945, 1.482, 20.394], [10.989, 9.029, 19.136], [7.315, 1.589, 15.473], [2.522, 6.344, 16.75], [3.589, 9.57, 13.918], [8.961, 1.352, 17.611], [8.582, 4.338, 15.382]]}, "run_times": ["melt and quench of 2 cells with the learned potential PET-MAD, 64 runs (180 atoms): 3,535 to 6,091 s each on 4 vCPUs (AMD EPYC).", "r²SCAN relaxation, 128 runs (180 atoms): 208 to 1,401 s each on 16 vCPUs (AMD EPYC, Intel Xeon).", "HSE06 single point (180 atoms): 2,008 s on 16 vCPUs (AMD EPYC)."]}